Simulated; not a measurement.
{"formula": "DySBr", "space_group": "Pmmn", "property": "effective masses", "method": {"name": "r²SCAN+rVV10 without spin–orbit coupling or phonons, as the bare bands' conductivity masses, averaged over each edge's carriers at 300 K", "program": "Our DFT code and BoltzTraP2 26.3.1", "known_error": "We have no test with 4f electrons in the core, and in our tests against HSE06 with spin–orbit coupling, r²SCAN's mean masses were 8% off for the electrons of 12 semiconductors and 13% off for the holes of nine, which were mostly too light."}, "notes": ["The layers lie in the ab plane.", "A carrier's mass is the harmonic mean over directions.", "The distance to the next band is the least at one k-point, among the states within 0.1 eV of the edge.", "Real 4f levels, which are left out, can lie within the gap, and then take the place of a band edge.", "The remaining notes are on the crystal's structure and ground state.", "Dy is calculated as trivalent, with its 4f electrons held in the core, so their moment and levels are left out. Its PAW file is pslibrary's, regenerated with an added f projector that was set by agreement with VASP.", "The gap in r²SCAN+rVV10 is usually too narrow, but the 4f levels that are left out, above all Pr's and Tb's, can really lie inside a wide gap, and make the real one narrower still."], "structure": {"origin_choice": 2, "cell": {"a": 4.049, "b": 5.351, "c": 7.995}, "sites": [["Dy", "2a", 0.25, 0.25, 0.1414], ["S", "2b", 0.25, 0.75, 0.0886], ["Br", "2b", 0.25, 0.75, 0.6163]], "relaxed_in": "r²SCAN+rVV10", "starting_structure": "a calculated one from the Materials Project"}, "values": {"electron_mass_mₑ": 0.74, "electron_masses_by_direction_mₑ": {"along a": 0.43, "along c": 0.84, "along b": 1.8}, "electron_mass_within_layers_mₑ": 0.7, "electron_density_of_states_mass_mₑ": 0.87, "effective_density_of_conduction_states_at_300_K_per_cm3": 2e+19, "conduction_bottom_at": "Γ", "distance_to_the_next_conduction_band_eV": 0.37, "hole_mass_mₑ": 0.54, "hole_masses_by_direction_mₑ": {"along b": 0.22, "along a": 1.0, "along c": 22}, "hole_mass_within_layers_mₑ": 0.36, "hole_density_of_states_mass_mₑ": 1.3, "effective_density_of_valence_states_at_300_K_per_cm3": 3.5e+19, "valence_top_at": "Γ", "distance_to_the_next_valence_band_eV": 0.05}, "ground_state": {"method": "r²SCAN+rVV10", "program": "our DFT code", "energy_above_hull_meV_per_atom": 0, "magnetic_order_without_4f_moments": "none"}, "run_times": {"this_property": ["Our DFT code, r²SCAN+rVV10 single point with band energies (6 atoms, 48 k-points, bands at 64 k-points): 9 s on 4 vCPUs (AMD EPYC).", "Our DFT code, r²SCAN+rVV10 single point with band energies, 5 runs (6 atoms, 48 k-points): from 6 s (bands at 253 k-points) to 8 s (bands at 320 k-points) on 16 vCPUs, summing to 36 s.", "BoltzTraP2, band interpolation and Boltzmann transport (6 atoms, 5 bands, 813 irreducible k-points): 31 s on 4 vCPUs (AMD EPYC).", "Together these used 12 vCPU-minutes."]}}